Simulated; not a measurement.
{"formula": "Tl3SbCl6", "space_group": "P2_1/c", "property": "orbital make-up of the electronic states", "method": {"name": "r²SCAN+rVV10, with Löwdin's projections of the states", "program": "our DFT code", "known_error": "In our tests on 61 crystals, our DFT code and VASP agreed within 0.05 eV on a centre and 1 point on a share nine times in ten, but another choice of orbitals often changes a share by 10 to 60% of itself, and typically moves a centre by 0.1 eV, or by 0.3 for an early metal's d and 0.7 for a metal's p."}, "notes": ["Our DFT code projects the states on free atoms' orbitals, made orthogonal by Löwdin's method, and our own script averages over energy, so counts and shares are approximate.", "A shell's centre is the mean energy of the middle 80% of its filled states, over all its element's atoms, and its marks are the means around their 10% and 90% points. Its count includes its share of the bonds, so a formally empty shell has one too.", "Energies are from the valence-band top, and states are counted down to −17 eV. A shell may have gaps between its marks, so its centre is a mean and needn't be a level. Weight in a distant band can pull a mark far out, and the centre too.", "The shares of the highest filled and the lowest empty state are means over any states that are degenerate with them. Those within 0.3 eV can differ, since a flatter band nearby can outweigh that state.", "The rest of the states lies in shells that aren't named, such as most elements' outer s, or in no orbital, as between the atoms.", "These states are calculated without spin–orbit coupling, which would split Sb 5p and Tl 6p.", "The remaining notes are on the crystal's structure and ground state.", "Without spin–orbit coupling, the gap in r²SCAN+rVV10 of a halide of Tl or Pb is typically about 10% too narrow.", "With spin–orbit coupling a gap in r²SCAN+rVV10 is usually too narrow, so it needn't be nearer the real one than the gap without."], "caution": "The crystal's structure or ground state is in some doubt; see the notes after the results.", "structure": {"cell": {"a": 6.98, "b": 8.286, "c": 12.166, "beta": 120.19}, "sites": [["Tl", "2a", 0, 0, 0], ["Tl", "4e", 0.1978, 0.0919, 0.7486], ["Sb", "2d", 0.5, 0, 0.5], ["Cl", "4e", 0.1345, 0.1567, 0.455], ["Cl", "4e", 0.2869, 0.7196, 0.4276], ["Cl", "4e", 0.41, 0.0617, 0.2646]], "relaxed_in": "r²SCAN+rVV10", "starting_structure": "a calculated one from the Open Quantum Materials Database"}, "values": {"filled_shells": {"Tl 6s": {"electrons_per_atom": 1.9, "centre_eV": -3.91, "lower_mark_eV": -5.6, "upper_mark_eV": -1.3}, "Tl 6p": {"electrons_per_atom": 0.8, "centre_eV": null, "lower_mark_eV": null, "upper_mark_eV": -2.2}, "Sb 5s": {"electrons_per_atom": 2.0, "centre_eV": -7.57, "lower_mark_eV": -12.3, "upper_mark_eV": -0.7}, "Sb 5p": {"electrons_per_atom": 1.9, "centre_eV": null, "lower_mark_eV": null, "upper_mark_eV": -3.7}, "Cl 3p": {"electrons_per_atom": 5.4, "centre_eV": -2.85, "lower_mark_eV": -4.9, "upper_mark_eV": -1.5}}, "shares_within_0.3_eV_of_the_valence_band_top_percent": {"Cl 3p": 64, "Sb 5s": 18, "Tl 6s": 14, "Tl 6p": 2, "Sb 5p": 1, "the rest": 1}, "shares_within_0.3_eV_of_the_conduction_band_bottom_percent": {"Tl 6p": 44, "Sb 5p": 32, "Cl 3p": 10, "Tl 6s": 2, "the rest": 11}, "shares_of_the_highest_filled_state_percent": {"Cl 3p": 65, "Sb 5s": 18, "Tl 6s": 16, "the rest": 1}, "shares_of_the_lowest_empty_state_percent": {"Tl 6p": 53, "Sb 5p": 26, "Cl 3p": 6, "Tl 6s": 1, "the rest": 13}}, "ground_state": {"method": "r²SCAN+rVV10", "program": "our DFT code", "energy_above_hull_meV_per_atom": 27, "magnetic_order": "none"}, "notes_on_the_results": {"notes": ["Part of Tl 6p lies far down, among the s bands, which pull its lower mark down to −15.4 eV, and can pull its centre too, which comes out at −5.68 eV, so neither is given as a value.", "Part of Sb 5p lies far down, among the s bands, which pull its lower mark down to −15.2 eV, and can pull its centre too, which comes out at −5.74 eV, so neither is given as a value.", "The remaining notes are on the crystal's structure and ground state.", "Another structure of this formula, one built by analogy with a form of Tl₃BiCl₆, in space group P4_2/m, lies 23 meV per atom below the crystal."]}, "run_times": {"this_property": ["Our DFT code, r²SCAN+rVV10 single point with density of states (20 atoms, 36 k-points, 336-point k-mesh for the density of states): 73 s on 16 vCPUs (Intel Xeon)."]}}